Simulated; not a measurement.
{"formula": "Sr2NiZn3Ge4", "space_group": "P-4m2", "property": "relaxed structure and formation energy", "method": {"name": "r²SCAN", "program": "dft", "known_error": "On alloys and other crystals with few anions or none in our tests, it missed measured formation enthalpies by 0.05 eV per atom and volumes by 1.5% on average. Its competing phases and elements may have used any of our builds. Put on one zero, their energies agreed within 0.13 meV per atom in nine of ten, but about one magnetic run in fifty ended in another state."}, "notes": ["A learned potential took the relaxation's first steps, and DFT finished it. No distortion of lower symmetry was looked for, except any that an order of spins or orbitals brings, so the crystal may be unstable against one.", "The hull is built from a list of measured and predicted phases of these elements, in the same method. Most of those were relaxed by a learned potential and then loosely by DFT, which in a few left the potential's cell as it was.", "In our tests the cohesive energies of 22 transition metals missed by 0.4 eV per atom on average, and a compound carries its elements' errors in proportion.", "The states at the Fermi level are averaged over about 0.1 eV.", "A label such as Zn1 counts that element's sites, in the structure's order.", "Our list of phases has no other structure of this formula, so none was compared."], "values": {"formation_energy_eV_per_atom": -0.395, "energy_above_hull_meV_per_atom": 57, "cohesive_energy_eV_per_atom": 3.21, "band_gap_eV": 0.0, "states_at_fermi_level_per_eV_per_atom": 0.4, "unenhanced_sommerfeld_coefficient_mJ_per_K2_per_mol_of_atoms": 0.94, "density_g_per_cm3": 6.15, "volume_Å3_per_atom": 19.45, "magnetic_order": "none", "dimensions_of_bonding": 3, "is_polar": false, "nearest_neighbours_Å": {"Ni–Ge": 2.5, "Zn–Ge": 2.5, "Sr–Zn": 3.3}, "neighbours": {"Sr": "6 Zn (4 at 3.30 and 2 at 3.33 Å), 8 Ge (4 at 3.31 and 4 at 3.44 Å) and 2 Ni at 3.33 Å [1 more Ge at 3.78 Å]", "Ni": "4 Ge at 2.50 Å, 4 Zn at 3.06 Å and 4 Sr at 3.33 Å", "Zn1": "4 Ge at 2.50 Å, 4 Ni at 3.06 Å and 4 Sr at 3.33 Å", "Zn2": "5 Ge (1 at 2.52 and 4 at 2.59 Å) and 4 Sr at 3.30 Å", "Ge1 and Ge2": "4 Zn at 2.59 Å, 4 Ge at 3.06 Å and 4 Sr at 3.44 Å [distorted cuboctahedron]", "Ge3": "2 Ni at 2.50 Å, 3 Zn (2 at 2.50 and 1 at 2.52 Å) and 4 Sr at 3.31 Å [1 more Sr at 3.78 Å]"}, "lowest_mixture_of_other_formulas": [{"formula": "SrZn2Ge2", "space_group": "I4/mmm", "share_of_atoms": 0.5, "formation_energy_eV_per_atom": -0.42, "structure_is_from": "the Materials Project"}, {"formula": "SrZnGe", "space_group": "P6_3/mmc", "share_of_atoms": 0.3, "formation_energy_eV_per_atom": -0.63, "structure_is_by_analogy": true}, {"formula": "NiGe", "space_group": "Pnma", "share_of_atoms": 0.2, "formation_energy_eV_per_atom": -0.263, "structure_is_from": "the Materials Project"}], "energy_above_that_mixture_meV_per_atom": 57}, "structure": {"cell": {"a": 4.324, "c": 10.405}, "sites": [["Sr", "2g", 0, 0.5, 0.2431], ["Ni", "1a", 0, 0, 0], ["Zn", "1b", 0.5, 0.5, 0], ["Zn", "2g", 0, 0.5, 0.6375], ["Ge", "1c", 0.5, 0.5, 0.5], ["Ge", "1d", 0, 0, 0.5], ["Ge", "2g", 0, 0.5, 0.8798]], "relaxed_in": "r²SCAN", "before_relaxation": {"source": "a calculated one from the Alexandria database", "space_group": "P-4m2", "cell": {"a": 4.357, "c": 10.582}, "sites": [["Sr", "2g", 0, 0.5, 0.2427], ["Ni", "1a", 0, 0, 0], ["Zn", "1b", 0.5, 0.5, 0], ["Zn", "2g", 0, 0.5, 0.6389], ["Ge", "1c", 0.5, 0.5, 0.5], ["Ge", "1d", 0, 0, 0.5], ["Ge", "2g", 0, 0.5, 0.8794]]}}, "notes_on_the_results": {"notes": ["The formation energy is relative to fcc Sr (ferromagnetic in r²SCAN, unlike the real metal; the moments lower that metal by about 8 meV per Sr atom), ferromagnetic fcc Ni, hcp Zn and diamond Ge.", "No lower state came from starting with parallel or opposed spins."]}, "run_times": {"relaxation_and_ground_state": ["The learned potential PET-OMat, first guess at the structure, which DFT may not use (10 atoms): 8 s on 4 vCPUs (AMD EPYC).", "r²SCAN single point, 9 runs (10 atoms): from 13 s (200 k-points, light settings) to 25 s (432 k-points) on 4 vCPUs (AMD EPYC), summing to 2.7 min.", "r²SCAN single point, 3 runs (20 atoms, spin-polarised, light settings): from 12 s (100 k-points) to 18 s (128 k-points) on 16 vCPUs (AMD EPYC), summing to 44 s.", "r²SCAN relaxation, 2 runs (10 atoms, 5 steps): 12 s (196 k-points) and 18 s (432 k-points) on 16 vCPUs (AMD EPYC).", "r²SCAN single point with band energies (10 atoms, 256 k-points, bands at 115 k-points): 14 s on 16 vCPUs (AMD EPYC).", "Together these used 35 vCPU-minutes."]}}